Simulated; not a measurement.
{"formula": "YPt2Zn3", "space_group": "Immm", "property": "plasma frequency and Fermi velocity", "method": {"name": "r²SCAN", "program": "The DFT code and BoltzTraP2 26.3.1", "known_error": "In our tests on 28 metals, its plasma frequencies missed the measured ones by 13% in the median and were mostly too high, most of all in the magnets Fe and FeSn, at 1.7 and 2.6 times the measured."}, "notes": ["BoltzTraP2 interpolated the bands from 1151 irreducible k-points. The sums over the Fermi surface are at 300 K, without spin–orbit coupling. The plasma frequency is Drude's, unscreened. All electrons are taken to have one mean free path λ, which isn't calculated. Correlations that make electrons heavier are left out."], "structure": {"cell": {"a": 3.811, "b": 8.515, "c": 13.131}, "sites": [["Y", "4i", 0, 0, 0.363], ["Pt", "4g", 0, 0.3383, 0], ["Pt", "4j", 0.5, 0, 0.1871], ["Zn", "4h", 0, 0.3561, 0.5], ["Zn", "8l", 0, 0.2068, 0.1741]], "relaxed_in": "r²SCAN", "starting_structure": "a calculated one from the Alexandria database"}, "values": {"plasma_frequency_eV": 4.02, "rms_fermi_velocity_1e5_m_per_s": 5.72, "resistivity_times_mean_free_path_1e-16_ohm_m2": 18.6, "lowest_plasma_frequency_eV": 3.24, "highest_plasma_frequency_eV": 5.02, "resistivity_times_mean_free_path_along_best_axis_1e-16_ohm_m2": 12.0, "resistivity_times_mean_free_path_along_worst_axis_1e-16_ohm_m2": 26.5}, "ground_state": {"method": "r²SCAN", "program": "dft", "energy_above_hull_meV_per_atom": 108, "magnetic_order": "none"}, "notes_on_the_results": {"notes": ["The plasma frequency is 5.02 eV along a, 3.57 along b and 3.24 along c, with a root mean square of 4.02. On their own k-mesh, these sums have 0.34 states per eV and atom at the Fermi level.", "The resistivity times λ is 12.0 × 10⁻¹⁶ Ω m² along a, 24.9 along b and 26.5 along c, with a harmonic mean of 18.6.", "The remaining notes are on the crystal's structure and ground state.", "The crystal lies 108 meV per atom above another structure of this formula, one from OQMD in space group P6/mmm."]}, "run_times": {"this_property": ["r²SCAN single point with band energies, 7 runs (12 atoms, 225 k-points): from 17 s (bands at 320 k-points) to 56 s (bands at 1,151 k-points) on 16 vCPUs (Intel Xeon), summing to 3.9 min.", "BoltzTraP2, band interpolation and Boltzmann transport, 4 runs (12 atoms, 7 bands): from 8 s (76 irreducible k-points) to 11 s (1,151 irreducible k-points) on 4 vCPUs (AMD EPYC), summing to 36 s.", "Together these used 65 vCPU-minutes."]}}